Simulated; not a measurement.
{"formula": "TiBr2", "space_group": "P-3m1", "property": "surface energy and band edges", "of": {"face": "(1 0 -1 1)", "termination": "Br, with Ti at 1.70 Å beneath it as cut"}, "method": {"name": "r²SCAN+U+rVV10 (U = 1.4 eV on Ti) on a slab, with HSE06 for the band edges that are marked so", "program": "dft", "known_error": "Magnets with a gap are untested, and on ten faces of other crystals ionisation energies were on average 0.8 eV too low in r²SCAN and 0.4 eV off in HSE06, and up to 1.7 and 1.1 too low. No slab in those tests had a U."}, "notes": ["Those differ slightly, which adds to the error of any difference between the runs, and can by itself fail a check.", "The slab was started in the crystal's magnetic order, and no other was tried at the face.", "The band edges are the crystal's own, and leave out the face's states in the gap.", "Layers, chains or molecules can stay where the learned potential left them, with forces under the limit, so the outer atoms' moves are unsure.", "The moments are sizes, for each element's outermost atoms, however deep those lie. Each is within a sphere whose radius is about 0.4 of its atom's shortest bond, so a change in that bond at the face changes the value by that alone.", "The cut isn't flat, but goes round some atoms.", "The cut breaks 7.2 Ti–Br (2.72 Å) bonds per nm², for the two new faces together.", "In the slab's middle, the orbitals that have a U started from the crystal's own filling. Near its faces they went on from a thinner slab's, which had started from that too. The free atoms were slightly shaken. The outer ions' other fillings weren't searched, and one may lie lower.", "The slab is bare and stoichiometric. A learned potential (PET-OMat) chose its cut and starting positions, from which r²SCAN+U+rVV10 relaxed it, with its middle held. A reconstruction may have been missed.", "The remaining notes are on the crystal's structure and ground state.", "In our tests on five chlorides and bromides, the gap in r²SCAN with a U was up to 1.5 eV too narrow.", "r²SCAN+U+rVV10 can choose the wrong magnetic order, or give one to a crystal that really has none."], "caution": "Some of these results are doubtful; see the notes after them.", "values": {"surface_energy_J_per_m2": null, "ionisation_energy_eV": 5.8, "electron_affinity_eV": 3.68, "ionisation_energy_hse06_eV": 5.96, "electron_affinity_hse06_eV": 3.36, "gap_at_face_eV": 1.99, "filled_surface_states_above_valence_top_eV": 0.12, "tensile_surface_stress_averaged_over_directions_N_per_m": 0.3, "outer_atoms_move_out_from_slab_middle_A": {"Br": 0.05}, "moment_within_spheres_of_topmost_atoms_μB": {"Ti": 1.6}, "their_moment_within_spheres_in_the_crystal_μB": {"Ti": 1.61}}, "structure": {"cell": {"a": 3.894, "c": 6.214}, "sites": [["Ti", "1a", 0, 0, 0], ["Br", "2d", "1/3", "2/3", 0.2443]], "relaxed_in": "r²SCAN+U+rVV10 (U = 1.4 eV on Ti)", "starting_structure": "a calculated one from the Materials Project", "slab": {"atoms": 24, "thickness_A": 23.6, "surface_cell": {"a": 3.9, "b": 7.34, "gamma": 105.4}}}, "ground_state": {"method": "r²SCAN+U+rVV10", "program": "dft", "energy_above_hull_meV_per_atom": 0, "magnetic_order": "antiferromagnetic"}, "notes_on_the_results": {"notes": ["Relaxed in a learned potential, the crystal would itself distort in this face's cell. That may have lowered the surface energy by up to 0.14 J/m², so it isn't given as a value. The slab's free planes may have distorted too, so its other values are less sure.", "In HSE06 the crystal and the slab may have their open shells in different states, so its band edges are less sure.", "The remaining notes are on the crystal's structure and ground state.", "The lowest calculated mixture of competing phases rests on the fitted energy of Ti, with which that metal's compounds are usually off by 0.1 eV for each of its atoms, and seldom by over 0.3. Alloys and other metal-rich compounds of Ti are left out in r²SCAN+U+rVV10, and one of them might lower the mixture.", "In its magnetic order, a distortion strains the crystal by up to 0.4%, which is averaged out in the structure that is given."]}, "run_times": {"this_property": ["The learned potential PET-OMat, first guess at the structure, which DFT may not use (6 atoms): 9 s on 4 vCPUs (Intel Xeon).", "The learned potential PET-OMat, screening and relaxations of candidate slabs, 3 runs (at most 96 atoms): from 42 s (1 face) to 2.1 min (12 faces) on 16 vCPUs, summing to 3.6 min.", "r²SCAN+U+rVV10 relaxation in a fixed cell, 9 runs (spin-polarised): from 11 s (6 atoms, 84 k-points, 4 steps) to 8.7 min (24 atoms, 10 k-points, cell with vacuum, 13 steps) on 16 vCPUs (Intel Xeon), summing to 30 min.", "r²SCAN+U+rVV10 single point, 3 runs (6 atoms, spin-polarised): from 12 s (84 k-points) to 29 s (99 k-points) on 4 vCPUs (Intel Xeon), summing to 57 s.", "r²SCAN+U+rVV10 single point, 9 runs (spin-polarised, cell with vacuum): from 21 s (18 atoms, 8 k-points) to 2.0 min (48 atoms, 9 k-points) on 16 vCPUs (Intel Xeon), summing to 7.2 min.", "r²SCAN+U+rVV10 single point with band energies, 3 runs (spin-polarised, cell with vacuum): from 2.4 min (24 atoms, 18 k-points, bands at 35 k-points) to 2.7 min (48 atoms, 9 k-points, bands at 17 k-points) on 16 vCPUs (Intel Xeon), summing to 7.5 min.", "r²SCAN+U+rVV10 single point with band energies (6 atoms, 48 k-points, bands at 1 k-point, spin-polarised): 9 s on 4 vCPUs (Intel Xeon).", "HSE06 single point with band energies (6 atoms, 48 k-points, bands at 5 k-points, spin-polarised): 22 s on 16 vCPUs (AMD EPYC).", "PBEsol+U single point, 2 runs (6 atoms, 16 k-points, spin-polarised): 5 to 6 s each on 4 vCPUs (AMD EPYC).", "PBEsol+U search for the lowest filling of the orbitals (6 atoms, 16 k-points, spin-polarised, light settings): 10 s on 4 vCPUs (AMD EPYC).", "HSE06 single point with band energies (6 atoms, 48 k-points, bands at 5 k-points, spin-polarised): 2.6 min on 16 vCPUs (AMD EPYC).", "HSE06 single point, 3 runs (spin-polarised, cell with vacuum): from 13 min (18 atoms, 8 k-points) to 34 min (30 atoms, 4 k-points) on 16 vCPUs (Intel Xeon), summing to 62 min.", "Together these used 30 vCPU-hours.", "These runs were for 3 cuts of its faces together."]}}